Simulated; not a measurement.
{"formula": "Dy2Fe17C3", "space_group": "R-3m", "property": "plasma frequency and Fermi velocity", "method": {"name": "r²SCAN", "program": "Our DFT code and BoltzTraP2 26.3.1", "known_error": "In our tests on 28 metals, its plasma frequencies missed the measured ones by 13% in the median and were mostly too high, most of all in the magnets Fe and FeSn, at 1.7 and 2.6 times the measured."}, "notes": ["BoltzTraP2 interpolated the bands from 663 irreducible k-points. The sums over the Fermi surface are at 300 K, without spin–orbit coupling. The plasma frequency is Drude's, unscreened. All electrons are taken to have one mean free path λ, which isn't calculated. Correlations that make electrons heavier are left out.", "These are the figures of the magnetic order that is given, and can change much with that order.", "The remaining notes are on the crystal's structure and ground state.", "Dy is calculated as trivalent, with its 4f electrons held in the core, so their moment and levels are left out. Its PAW file is pslibrary's, regenerated with an added f projector that was set by agreement with VASP.", "r²SCAN puts the magnetic metals Cr, Fe and Co too low in energy beside many of their compounds, so one that has been made can seem unstable, most of all where that element is among its competing phases.", "r²SCAN can give a metal moments that are too large, or that the real one lacks, and can choose the wrong order."], "structure": {"cell": {"a": 8.699, "c": 12.532}, "sites": [["Dy", "6c", 0, 0, 0.3414], ["Fe", "6c", 0, 0, 0.0963], ["Fe", "9d", 0.5, 0, 0.5], ["Fe", "18f", 0.2834, 0, 0], ["Fe", "18h", 0.1628, 0.8372, 0.1796], ["C", "9e", 0.5, 0, 0]], "relaxed_in": "r²SCAN", "starting_structure": "a calculated one from the Materials Project"}, "values": {"plasma_frequency_eV": 2.15, "rms_fermi_velocity_1e5_m_per_s": 2.03, "resistivity_times_mean_free_path_1e-16_ohm_m2": 24.4, "lowest_plasma_frequency_eV": 2.06, "highest_plasma_frequency_eV": 2.34, "resistivity_times_mean_free_path_along_best_axis_1e-16_ohm_m2": 22.1, "resistivity_times_mean_free_path_along_worst_axis_1e-16_ohm_m2": 25.7, "spin_polarisation_of_current_percent": 51}, "ground_state": {"method": "r²SCAN", "program": "our DFT code", "energy_above_hull_meV_per_atom": 46, "magnetic_order_without_4f_moments": "ferromagnetic"}, "notes_on_the_results": {"notes": ["The plasma frequency is 2.06 eV in the ab plane and 2.34 along c, with a root mean square of 2.15.", "The resistivity times λ is 25.7 × 10⁻¹⁶ Ω m² in the ab plane and 22.1 along c, with a harmonic mean of 24.4.", "The mean plasma frequency is 1.87 eV for the majority spin and 1.07 eV for the minority spin, which add in squares. In these sums the two spins have 0.37 and 0.16 states per eV and atom, with root-mean-square velocities of 2.11 and 1.84 × 10⁵ m/s. With one relaxation time, the current's spin polarisation is 51%, in favour of the majority spin."]}, "run_times": {"this_property": ["Our DFT code, r²SCAN single point with band energies, 14 runs (22 atoms, 400 k-points, spin-polarised): from 37 s (bands at 44 k-points) to 1.7 min (bands at 160 k-points) on 16 vCPUs (AMD EPYC), summing to 17 min.", "BoltzTraP2, band interpolation and Boltzmann transport, 4 runs (22 atoms, 18 bands): from 4 s (98 irreducible k-points) to 8 s (663 irreducible k-points) on 4 vCPUs (AMD EPYC), summing to 23 s.", "Together these used 4.5 vCPU-hours."]}}